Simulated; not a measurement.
{"formula": "La2NiIr4Sn3", "space_group": "P-4m2", "property": "Mössbauer parameters", "of": {"nucleus": "193Ir"}, "method": {"name": "r²SCAN", "program": "dft", "known_error": "These runs use the DFT code's usual PAW data, as the ground state did."}, "notes": ["The hyperfine field rests on the calculated magnetic order, leaves out its orbital and dipolar parts, which can be as large, and isn't given as a value. It has hardly been tested at this nucleus, and may be several times off.", "Spin–orbit coupling is left out, which can move the gradients at and beside Ir and Sn. In our tests it moved some heavy elements' by next to nothing, and Bi's in Bi₂Se₃ by over half.", "The gradients are those of the magnetic state, whose order, uneven filling of the orbitals or slight distortion can give a site a gradient or an asymmetry that the structure's symmetry forbids.", "The remaining notes are on the crystal's structure and ground state.", "r²SCAN can give a metal moments that are too large, or that the real one lacks, and can choose the wrong order."], "caution": "The crystal's structure or ground state is in some doubt; see the notes after the results.", "structure": {"cell": {"a": 4.355, "c": 10.992}, "sites": [["La", "2g", 0, 0.5, 0.2418], ["Ni", "1a", 0, 0, 0], ["Ir", "1c", 0.5, 0.5, 0.5], ["Ir", "1d", 0, 0, 0.5], ["Ir", "2g", 0, 0.5, 0.8698], ["Sn", "1b", 0.5, 0.5, 0], ["Sn", "2g", 0, 0.5, 0.6321]], "relaxed_in": "r²SCAN", "starting_structure": "a calculated one from the Alexandria database"}, "values": {"sites": {"Ir1": {"isomer_shift_mm_per_s": -0.72, "quadrupole_splitting_mm_per_s": 1.56, "Vzz_1e21_V_per_m2": 10.1, "asymmetry": 0, "Vzz_axis": "along c", "contact_hyperfine_field_T": null}, "Ir2": {"isomer_shift_mm_per_s": -0.79, "quadrupole_splitting_mm_per_s": 1.6, "Vzz_1e21_V_per_m2": 10.4, "asymmetry": 0, "Vzz_axis": "along c", "contact_hyperfine_field_T": null}, "Ir3": {"isomer_shift_mm_per_s": 0.6, "quadrupole_splitting_mm_per_s": -2.11, "Vzz_1e21_V_per_m2": -12.4, "asymmetry": 0.78, "Vzz_axis": "along c (towards a neighbouring Sn)", "contact_hyperfine_field_T": null}}, "mean_isomer_shift_mm_per_s": -0.08}, "ground_state": {"method": "r²SCAN", "program": "dft", "energy_above_hull_meV_per_atom": 88, "magnetic_order": "antiferromagnetic", "kind_of_order_is_decided_in_this_method": false}, "notes_on_the_results": {"notes": ["The parameters are for atoms at rest. Velocities are for the γ ray of 73 keV. The splitting has the sign of eQVzz, for the ground level's tabulated quadrupole moment Q of +751 mb (Stone, IAEA, INDC(NDS)-0833, 2021). A site's number counts its element's sites in the structure's order.", "At Ir1 the calculation gives a contact hyperfine field of zero.", "At Ir2 the calculation gives a contact hyperfine field of zero.", "At Ir3 the calculation gives a contact hyperfine field of size 11.1 T.", "By Löwdin's projections in the DFT code, Ir1's d orbitals hold 8.17 electrons, and dxy + dx²−y² − (dxz + dyz)/2 − dz² is −0.11, with z along the axis of Vzz; Ir2's d orbitals hold 8.18 electrons, and dxy + dx²−y² − (dxz + dyz)/2 − dz² is −0.14, with z along the axis of Vzz; Ir3's d orbitals hold 8.23 electrons, and dxy + dx²−y² − (dxz + dyz)/2 − dz² is +0.02, with z along the axis of Vzz. These counts move charge from anions to cations, so they compare only between sites with like neighbours, and to about 0.03 electron. A positive imbalance makes Vzz more positive, but uneven p orbitals, which aren't counted, often outweigh it.", "The isomer shift is against Ir metal, from the density at the nucleus by a straight line that is fitted to the measured shifts of 7 sites. So few sites make the known error itself unsure, and five of them are complex ions, which we calculated in salts of our own choice.", "The remaining notes are on the crystal's structure and ground state.", "The magnetic order is undecided, since the lowest states are too close to rank with confidence."]}, "run_times": {"this_property": ["r²SCAN single point with electric field gradients (20 atoms, 484 k-points, spin-polarised): 9.2 min on 16 vCPUs (Intel Xeon).", "r²SCAN single point with electric field gradients on a coarser k-mesh as a check (20 atoms, 256 k-points, spin-polarised): 2.6 min on 16 vCPUs (Intel Xeon).", "r²SCAN single point (20 atoms, 256 k-points, spin-polarised): 89 s on 16 vCPUs (Intel Xeon).", "Together these used 3.6 vCPU-hours."]}}